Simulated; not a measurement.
{"formula": "Zr5AlSb3", "space_group": "P6_3/mcm", "property": "Raman spectrum", "method": {"name": "harmonic modes at Γ, from force constants by perturbation theory in r²SCAN", "program": "The DFT code, with our own scripts for the modes and their symmetries", "known_error": "In our tests on 8 metals, half of 23 measured Raman lines were met within 2.1%, but three were 13 to 15% off."}, "notes": ["Only a few kinds of bond are examined in naming a mode's motion, so it may also stretch others.", "The lines' areas aren't calculated.", "The k-points can move a metal's low modes far: in our tests a denser mesh raised one by half in one metal, and made a large imaginary one real in another.", "The values leave out spin–orbit coupling."], "caution": "Some of these results are doubtful; see the notes after them.", "values": {"lines_allowed_by_symmetry": 10, "strongest_line_cm-1": null, "strongest_line_percent_of_area": null, "strongest_line_efficiency_1e-9_per_cm_per_sr": null, "total_efficiency_1e-9_per_cm_per_sr": null, "lines": [{"frequency_cm-1": 93, "symmetry": "E2g", "kinetic_energy_and_motion": "Sb 51%, Zr 49%"}, {"frequency_cm-1": 106, "symmetry": "E1g", "kinetic_energy_and_motion": "Sb 73%, Zr 27%"}, {"frequency_cm-1": 132, "symmetry": "A1g", "kinetic_energy_and_motion": "Sb 74%, Zr 26%"}, {"frequency_cm-1": 137, "symmetry": "E2g", "kinetic_energy_and_motion": "Sb 60%, Zr 40%"}, {"frequency_cm-1": 160, "symmetry": "E1g", "kinetic_energy_and_motion": "Zr 98%"}, {"frequency_cm-1": 165, "symmetry": "E2g", "kinetic_energy_and_motion": "Zr 60%, Sb 40%; stretches Zr–Sb"}, {"frequency_cm-1": 176, "symmetry": "E2g", "kinetic_energy_and_motion": "Zr 76%, Sb 24%"}, {"frequency_cm-1": 191, "symmetry": "E1g", "kinetic_energy_and_motion": "Zr 75%, Sb 25%; stretches Zr–Sb"}, {"frequency_cm-1": 202, "symmetry": "E2g", "kinetic_energy_and_motion": "Zr 75%, Sb 25%; stretches Zr–Sb"}, {"frequency_cm-1": 206, "symmetry": "A1g", "kinetic_energy_and_motion": "Zr 74%, Sb 26%; stretches Zr–Sb"}], "optical_modes_by_where_symmetry_allows_them": {"Raman": "2A1g + 3E1g + 5E2g", "infrared": "3A2u + 5E1u", "neither Raman nor infrared": "3A2g + B1g + 4B1u + 2B2g + 2B2u + 4E2u"}}, "structure": {"cell": {"a": 8.691, "c": 5.842}, "sites": [["Zr", "4d", "1/3", "2/3", 0], ["Zr", "6g", 0.2702, 0, 0.25], ["Al", "2b", 0, 0, 0], ["Sb", "6g", 0.6124, 0, 0.25]], "relaxed_in": "r²SCAN", "starting_structure": "a calculated one from the Materials Project"}, "ground_state": {"method": "r²SCAN", "program": "dft", "energy_above_hull_meV_per_atom": 0, "magnetic_order": "none"}, "notes_on_the_results": {"notes": ["In r²SCAN the crystal has no gap, so any laser would be in resonance.", "A separate calculation of its harmonic spectrum, by frozen waves, found no imaginary mode at its own wavevectors."]}, "run_times": {"this_property": ["r²SCAN DFPT Γ-point phonons with their ground state (18 atoms, 324 k-points): 28 min on 16 vCPUs (AMD EPYC)."]}}